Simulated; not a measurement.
{"formula": "RbU3O9", "space_group": "Cmmm", "property": "altermagnetism and spin splitting", "method": {"name": "r²SCAN+U (U = 1 eV on uranium)", "program": "dft", "known_error": "Its classing of a given order agreed with a second analysis for all 137 antiferromagnets in our tests, so it is as sure as the calculated order and structure."}, "notes": ["The values leave out spin–orbit coupling.", "The remaining notes are on the crystal's structure and ground state.", "The moments on uranium are the spins alone, without the orbital moment, which opposes the spin and is usually as large or larger. The real moments on uranium, and their order, may be quite different, or they may vanish.", "In our tests on UO₂, CeO₂ and CeF₃, the gap in r²SCAN+U was about 1 to 3 eV too narrow (against the measured gaps in Chen and Kaltsoyannis, J. Phys. Chem. C 126, 11426, 2022; Lukens et al., Chemical Science, 2023; and Itoh et al., Journal of Luminescence, 2009).", "With spin–orbit coupling a gap in r²SCAN+U is usually too narrow, so it needn't be nearer the real one than the gap without.", "r²SCAN+U can choose the wrong magnetic order, or give one to a crystal that really has none.", "With a U, an order of the f orbitals can distort a crystal far more than it really does."], "structure": {"cell": {"a": 8.109, "b": 13.84, "c": 4.172}, "sites": [["Rb", "2a", 0, 0, 0], ["U", "2c", 0.5, 0, 0.5], ["U", "4f", 0.25, 0.25, 0.5], ["O", "2b", 0.5, 0, 0], ["O", "4e", 0.25, 0.25, 0], ["O", "4j", 0, 0.21, 0.5], ["O", "8q", 0.1978, 0.3936, 0.5]], "relaxed_in": "r²SCAN+U (U = 1 eV on uranium)", "starting_structure": "a calculated one from the Alexandria database"}, "values": {"is_altermagnet": false, "largest_spin_moment_within_a_sphere_μB": 0.9}, "ground_state": {"method": "r²SCAN+U", "program": "dft", "energy_above_hull_meV_per_atom": 20, "magnetic_order": "antiferromagnetic"}, "notes_on_the_results": {"notes": ["In the calculated order, spins are opposed in all of the U1–U1 pairs at 4.17 Å. An element's sites are numbered as they come in the structure. The real crystal's pattern can be another.", "It isn't an altermagnet, since a translation takes one spin's atoms to the other's, which makes the two spins' bands the same at every k-point. None of the orders that were searched is one.", "The remaining notes are on the crystal's structure and ground state.", "The crystal's relaxation began in space group P6/mmm with 13 atoms in the primitive cell, and didn't keep that symmetry."]}}